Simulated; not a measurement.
{"formula": "WSe2", "space_group": "P6_3/mmc", "property": "point defect", "of": {"defect": "C on Se's site"}, "method": {"name": "DD-RSH-CAM supercell at one k-point, with the atoms relaxed from where r²SCAN+rVV10 left them after a search in PBEsol, and corrected for its size, with r²SCAN+rVV10's changes of energy in a larger supercell of 114 atoms", "program": "VASP 6.6.1, with our DFT code for the band gap and the permittivities, and pydefect 0.10.1 for the correction", "known_error": "This sort of defect wasn't checked systematically, but donors' levels deeper than 0.1 eV were 0.4 eV from measured ones on average, and anion vacancies' 0.2 eV; those tests had no larger supercell and no relaxation in the hybrid. This method failed a later check on impurities of many sorts, though it would have passed without the cases in Ge. It missed 6 of 24 measured levels, and we allowed at most a fifth. With each missed one put at a band edge, it was off by 19% of the gap on average, and a guess of mid-gap by 28%. That leaves out 82 more, which it hadn't settled or hadn't been run for. Of the 17 in hosts other than Ge it missed 3, and was off by 14%, against that guess's 25%."}, "notes": ["Charges from 0 to −2 were calculated, in a supercell of 54 atoms whose images lie 9.9 Å apart. There, at one mean-value k-point, away from Γ, VASP relaxed nine defect structures with PBEsol, and then, with r²SCAN+rVV10, the best at each charge that the defect held. A relaxation stops, often at its first step in the second functional, once it is predicted to gain under 4 meV more in the first or 8 meV in the second, and that gain is counted. One that runs out of steps may have up to 50 meV left. The size correction (after Kumagai and Oba) uses a static permittivity of 6.4 to 14.6 by axis.", "Only the nearest neighbours are listed, so longer bonds may be left out.", "The remaining notes are on the crystal's structure and ground state.", "The gap in r²SCAN+rVV10 is typically 20 to 30% too narrow, by our tests."], "caution": "Some of these results are doubtful; see the notes after them.", "values": {"host_band_gap_eV": 1.52, "stable_charges": [0, -1], "further_charges_may_be_stable": true, "transition_levels": [{"charges": "0/-1", "above_valence_band_eV": 0.93, "below_conduction_band_eV": 0.59}], "capture_of_a_carrier": {"charge_before": -1, "captures": "hole", "zero_phonon_line_eV": 0.93, "relaxation_energy_eV": 0.07, "mean_phonon_energy_meV": null, "huang_rhys_factor": null, "classical_barrier_to_nonradiative_capture_eV": null, "emission_peak_if_radiative_eV": 0.86, "emission_width_at_300_K_eV": 0.14}}, "structure": {"cell": {"a": 3.3, "c": 13.149}, "sites": [["W", "2c", "1/3", "2/3", 0.25], ["Se", "4f", "1/3", "2/3", 0.6233]], "relaxed_in": "r²SCAN+rVV10", "starting_structure": "a measured one from the Crystallography Open Database"}, "ground_state": {"method": "r²SCAN+rVV10", "program": "our DFT code", "energy_above_hull_meV_per_atom": 0, "magnetic_order": "none"}, "notes_on_the_results": {"notes": ["VASP then relaxed the perfect cell and three of the defect's structures in DD-RSH-CAM, on the same lattice but without dispersion forces. The perfect cell's atoms moved by up to 0.03 Å, which gained 0.22 eV, and the defect's structures were given the same moves beforehand. The valence-band top is the perfect cell's highest level, moved by r²SCAN's step from its k-point to the true top. The gap of 1.52 eV is DD-RSH-CAM's by our DFT code on r²SCAN's structure, plus the 0.02 eV by which relaxing widened it at the cell's k-point. These values leave out spin–orbit coupling, which narrows the ground state's gap by 0.08 eV. DD-RSH-CAM's share of exact exchange falls from 100% at short range to 8% at long range, which is the inverse of the crystal's electronic permittivity, and is half way between at 0.4 Å. Where a band edge is made of d levels whose shell isn't full, DD-RSH-CAM's gap can be far too wide: by 1 to 3 eV in the monoxides from MnO to NiO (Liu et al., 2020, J. Phys.: Condens. Matter 32, 015502). In our tests it is 0.7 eV too wide in TiO₂, whose shell is empty, and in LiCoO₂, whose cobalt has no moment, it is 6.5 eV where HSE06 gives 4.2.", "With r²SCAN+rVV10, VASP also relaxed the states that are stable or nearly so in a larger supercell, of 114 atoms whose images lie 14.4 Å apart, and corrected them likewise. That changed their energies by +0.03 eV at 0 and −0.05 eV at −1. DD-RSH-CAM wasn't run in that cell, and its energies at those charges are given the same changes.", "As the Fermi level rises through the gap, the defect's charge goes from 0 to −1. (0/−1) lies 0.93 eV above the valence-band top and 0.59 eV below the conduction-band bottom. No positive state was found to be stable in the gap.", "Counting from the valence-band top, the study from r²SCAN+rVV10's energies, in HSE06's gap of 1.5 eV, has (0/−1) at 0.80 eV. That puts (0/−1) 0.71 eV below HSE06's conduction-band bottom.", "At a charge of −1, with one unpaired electron and 56% of the atoms' spin on one C and two W, it has 3 W at 2.03 Å, where Se had 3 W at 2.51 Å, and lies 0.7 Å off the site. At a charge of 0, it has 3 W at 2.02 Å, where Se had 3 W at 2.51 Å, and lies 0.8 Å off the site.", "The defect's own relaxation in DD-RSH-CAM gained 0.00 eV at 0, 0.00 eV at −1 and 0.01 eV at −2.", "At a charge of −1 the defect can capture a hole from the valence-band top, which frees 0.93 eV. The atoms then move, by 1.1 amu^½ Å in mass-weighted distance, and give 0.07 eV to phonons, so the emission peaks at 0.86 eV. They relax too little within the cell for the phonons' energy to be told from noise, but by a classical estimate the band is 0.14 eV wide at half its height at 300 K. As it came, that energy is 43 meV, for a Huang–Rhys factor of 1.6, which is only for information. The two states' parabolas cross 2.7 eV up, which is the classical barrier to capture without light. Any error in DD-RSH-CAM's gap passes into these energies. With so little relaxation the barrier can't be told from noise either. This hybrid's light wasn't checked against measurement.", "No run was made at a positive charge, since the search stops where PBEsol shows no level of the defect's own for more holes, so such a state isn't ruled out.", "The functionals r²SCAN+rVV10, HSE06 and DD-RSH-CAM agree that this defect can turn negative (an acceptor level), and that it is stable at a charge of 0 and −1. A level counts here however deep it is, and needn't dope the crystal. Further charges may be stable in each. The one level that can be compared is (0/−1): r²SCAN+rVV10, HSE06 and DD-RSH-CAM put it 53%, 58% and 61% of the way up their gaps, and differ by 8% of the gap. These results aren't independent: each hybrid starts from r²SCAN+rVV10's structures and spins and tries no other charge, and r²SCAN+rVV10 takes HSE06's band edges.", "Across a series of dopants on Se's site in this crystal, r²SCAN+rVV10 and HSE06 mostly agree on the trend of the levels that both give as values. Among 6 dopants, 19 pairs of those levels have the same charges and lie at least 5% of the gap apart in some functional, and both put 18 of these pairs in the same order. That leaves out any level that one of them doesn't settle, on which they may agree less. On whether a dopant can turn positive, negative, both or neither anywhere in the gap, they agree for 8 of the 8 whose stable charges both give. DD-RSH-CAM has too few of those levels to be compared."]}, "run_times": {"this_property": ["Our DFT code, r²SCAN DFPT permittivity and Born charges with their ground state (6 atoms, 128 k-points, further k-points of its own for the field's response): 41 s on 4 vCPUs (Intel Xeon).", "Our DFT code, RPA@r²SCAN dielectric matrix at one q-point with its ground state (6 atoms, 9 k-points, 1,113 empty bands, 150 eV screening cutoff): 21 s on 16 vCPUs (Intel Xeon).", "Our DFT code, DD-RSH-CAM single point (6 atoms, 128 k-points): 33 s on 16 vCPUs (Intel Xeon).", "Our DFT code, DD-RSH-CAM's screened stand-in single point with band energies (6 atoms, 128 k-points, bands at 3 k-points): 23 s on 16 vCPUs (AMD EPYC).", "Our DFT code, r²SCAN single point, 2 runs (6 atoms): 4 s (363 k-points) and 6 s (98 k-points) on 4 vCPUs.", "Our DFT code, r²SCAN single point with band energies, 3 runs (6 atoms): from 4 s (98 k-points, bands at 27 k-points) to 15 s (243 k-points, bands at 4 k-points) on 4 vCPUs, summing to 28 s.", "Our DFT code, HSE06 single point with band energies (6 atoms, 128 k-points, bands at 3 k-points): 21 s on 16 vCPUs (AMD EPYC).", "Our DFT code, r²SCAN DFPT Γ-point phonons, permittivity and Born charges with their ground state (6 atoms, 128 k-points, further k-points of its own for the field's response): 44 s on 4 vCPUs (AMD EPYC 9R45).", "pydefect, finite-size charge corrections, 10 runs: 2 to 4 s each on 4 vCPUs, summing to 23 s.", "Its runs, timed or not, include those on the perfect crystal, and the semilocal search for the defect's structures."]}}